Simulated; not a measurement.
{"formula": "ZnBeSe2", "space_group": "Pna2_1", "property": "band gap under pressure", "method": {"name": "r²SCAN, from cells of slightly less and more volume with the shape and atoms relaxed, at 0 K", "program": "dft", "known_error": "In our tests of r²SCAN on nine mostly stiff crystals without moments, the gap's dE/d ln V was on average 1.0 eV from the measured one and its dE/dP 7 meV per GPa, though a soft crystal's error per GPa can be many times that."}, "notes": ["The remaining notes are on the crystal's structure and ground state.", "The gap in r²SCAN is typically 20 to 30% too narrow, by our tests."], "structure": {"cell": {"a": 6.584, "b": 7.651, "c": 6.283}, "sites": [["Zn", "4a", 0.0872, 0.1239, 0], ["Be", "4a", 0.0776, 0.6255, 0.0015], ["Se", "4a", 0.0683, 0.6108, 0.6435], ["Se", "4a", 0.0976, 0.1392, 0.6108]], "relaxed_in": "r²SCAN", "starting_structure": "a calculated one from the Alexandria database"}, "values": {"gap_slope_with_pressure_meV_per_GPa": 73.7, "gap_slope_with_log_volume_eV": -5.29, "least_direct_gap_slope_with_log_volume_eV": -5.29, "hydrostatic_bulk_modulus_GPa": 71.8}, "ground_state": {"method": "r²SCAN", "program": "dft", "energy_above_hull_meV_per_atom": 13, "band_gap_eV": 3.17, "magnetic_order": "none"}, "notes_on_the_results": {"notes": ["With 2% less and more volume (steps of 0.02 in ln V), and the shape and atoms relaxed, the pressure changes by +1.49 and −1.38 GPa, which is a bulk modulus of 71.8 GPa. Each 1% of volume changes a by 0.35%, b by 0.34% and c by 0.31%.", "The r²SCAN gap changes by +106 meV when squeezed and by −106 meV when stretched, so dE/d ln V is −5.29 eV and dE/dP is 73.7 meV per GPa.", "The gap stays direct, so the least direct gap has nearly the same slope."]}, "run_times": {"this_property": ["r²SCAN relaxation in a fixed cell, 6 runs (16 atoms, 120 k-points): from 19 s to 30 s (both of those: 2 steps) on 16 vCPUs (AMD EPYC), summing to 2.5 min.", "r²SCAN single point with band energies, 3 runs (16 atoms, 36 k-points, bands at 47 k-points): 10 to 17 s each on 16 vCPUs (AMD EPYC), summing to 41 s.", "Together these used 51 vCPU-minutes."]}}